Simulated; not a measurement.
{"material": "amorphous Si₀.₉Ge₀.₁O₂ on Si", "family": "amorphous insulators on silicon, germanium and other cubic channels", "design": {"channel": "Si", "host": "Si", "guest": "Ge", "share": 0.1, "nitrogen": 0}, "what": "band alignment of amorphous Si₀.₉Ge₀.₁O₂ and Si(001), as the mean of 10 stacks", "method": "A stack is periodic, with two abrupt interfaces on Si(001), and has no native oxide, interlayer, hydrogen or fixed charge. The insulator has just enough extra anions to take the electrons of the faces' cut bonds. The insulator was melted and quenched between the faces by the learned potential PET-MAD, with every mass set to 25 u, under restraints that keep the channel whole, its back bonds free of anions, the anions apart and the film unpolarised. Then r²SCAN relaxed it for up to about eight steps at one k-point, with the channel's inner planes held, and lined up the two sides by the potentials at their atoms. The insulator's edges are medians over 6 cells of the glass alone, which PET-MAD quenched and r²SCAN relaxed. They are from PBE0 with 1/ε∞ of exact exchange, in one snapshot of PET-MAD's zero-point and 300 K vibrations. The channel's edges are HSE06's at r²SCAN's lattice, with the valence edge raised as spin–orbit coupling raises r²SCAN's. The code is our DFT code, but for the channel's lattice and spin–orbit shift and the glass's ε∞, which are VASP's. The optical permittivity is from r²SCAN in VASP.", "check_against_measurements": {"summary": "This method failed its check, against internal photoemission from one group on 12 channels and photoemission from seven groups on silicon. Between channels, a change in the insulator's conduction edge over the channel's valence edge was 0.68 eV off (root mean square), where 0.5 was allowed and predicting no change gives 0.70. A change of insulator was 0.69 eV off for electrons, against 0.64, and 0.87 for holes, against 0.92. Without silica, both were about twice as far off as predicting no change. Against internal photoemission, the conduction edges of insulators other than silica lay 0.5 eV too low on silicon, on average, and 0.5 eV too high on germanium. Barriers for holes were 0.7 eV too high on average, and Al₂O₃'s and HfO₂'s on silicon 0.9 to 2.3 eV too high. Nine of the alloy channels weren't compared, SiGe among them. The channel's gap, which the barrier for electrons subtracts, is unchecked, as are the density, the permittivity and the bonds.", "properties": {}}, "caveats": ["The potential feels no long-range field, and it sets where the ions near the interface end up, and so the interface's dipole. Melting eight pairs again in r²SCAN moved their mean barriers by up to 0.7 eV, and the standard errors leave that out.", "A stack has a gap if r²SCAN gives it over 0.3 eV at its one k-point. The others are averaged in, and the mean is unsound if they are the majority.", "By our own rule, a cell is partly crystallised if its cations' strongest Bragg peak is over half a perfect crystal's. Glassy ones have 0.15 to 0.4 of it, and some lie between.", "The hybrid's gaps of these glasses can miss those of real films by about 2 eV either way. Silica's is 9.9 eV against a measured 8.9 (Afanas'ev and Stesmans, 2000)."], "against_photoemission": "This very pair wasn't compared. In the check's SiO₂ on Si, the insulator's conduction edge over the channel's valence edge is 0.11 eV below the median of 3 series of measurements (whose values span 0.2 eV), and the barrier for holes is 1.13 eV above the median of 5 series of measurements (whose values span 0.5 eV). This design may miss by another amount.", "percent_of_stacks_with_a_gap": 40.0, "channel_gap_ev": 1.117, "values": {"electron_barrier_ev": null, "hole_barrier_ev": null, "insulator_gap_ev": 9.244, "density_g_cm3": 2.433, "optical_permittivity": 2.197}, "standard_errors_of_sampling": {"electron_barrier_ev": 0.203, "hole_barrier_ev": 0.207, "insulator_gap_ev": 0.09, "density_g_cm3": 0.028, "optical_permittivity": 0.014}, "standard_deviation_between_stacks_ev": 0.596, "with_the_glass_edges_from": {"r2scan": {"electron_barrier_ev": null, "hole_barrier_ev": null}, "hse06": {"electron_barrier_ev": null, "hole_barrier_ev": null}, "dielectric_dependent_pbe0_at_rest": {"electron_barrier_ev": null, "hole_barrier_ev": null}}, "partly_crystallised_but_counted_with_the_rest": {"stacks": "0 of 10", "cells_of_the_glass": "0 of 6"}, "definitions": "The barrier for holes is the channel's valence edge less the insulator's, and that for electrons is the insulator's conduction edge less the channel's. By our own rule, the glass's valence edge passes over one filled level for every 20 anions, which in oxides usually puts it 0.2 to 0.7 eV under the highest, and with nitrogen can put it further. Its conduction edge passes over up to as many empty levels that are spread over fewer than ten atoms.", "notes_on_the_results": {"why_null": "Most of this design's stacks have no gap, so charge can cross their interfaces and pin the line-up. The mean barriers are left null, as are those of each stack with no gap."}, "run_times": ["r²SCAN and HSE06 on the channel's crystal in our DFT code (8 atoms): 26 s on 16 vCPUs (Intel Xeon).", "melt, quench and vibrations of the glass with PET-MAD, 6 runs (117 atoms): 914 to 1,904 s each on 4 vCPUs (AMD EPYC, Intel Xeon).", "r²SCAN relaxation of the glass in our DFT code, 6 runs (117 atoms): 102 to 720 s each on 16 vCPUs (AMD EPYC, Intel Xeon).", "levels of the glass in our DFT code, once with HSE06 and twice with dielectric-dependent PBE0, 6 runs (117 atoms): 226 to 558 s each on 16 vCPUs (AMD EPYC, Intel Xeon).", "melt and quench of the insulator on the channel with PET-MAD, 10 runs (230 atoms): 551 to 1,317 s each on 16 vCPUs (AMD EPYC, Intel Xeon).", "r²SCAN relaxation of the stack in our DFT code, 10 runs (230 atoms): 90 to 195 s each on 16 vCPUs (AMD EPYC, Intel Xeon)."]}